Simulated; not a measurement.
{"formula": "Dy2CdTe4", "space_group": "Fd-3m", "property": "phonon spectrum", "method": {"name": "harmonic phonons by finite displacements in r²SCAN+rVV10", "program": "Our DFT code for the forces and phonopy 4.13 for the interpolation, with our own scripts for the force constants and sums", "known_error": "In our tests of r²SCAN on insulators without moments, the highest optical frequency at Γ, without any longitudinal shift, was typically 1.3% from the measured one (91 crystals) and the entropy at 298 K 1.2% (62), with nine in ten within about 6 and 4%, but one soft polar mode was 30% too low."}, "notes": ["The force constants are from frozen waves at 3 distinct wavevectors, on a superlattice that is at least 17 Å across.", "The band gap in r²SCAN+rVV10 is too small for Born charges, so the LO–TO splitting is left out near Γ, and the top of each band of modes may be too low. So may the highest frequency, and any gap between the bands may be too wide or not be real.", "The sums over the modes are given whether or not the crystal survives to each temperature, and leave out anharmonicity and thermal expansion.", "The sums also lack the part of the 4f electrons that are held in the core.", "An instability between the calculated wavevectors could be missed, as could a weak one to a uniform strain.", "The Debye temperature is that of a Debye spectrum with the same mean frequency, and can lie far from the usual one, which rests on the sound waves.", "The dispersion's lines are in the reciprocal axes of the conventional cell, and run from Γ up to the wave that doubles the primitive cell. A point with * is interpolated, which is least sure for the lowest branches, and can make a real mode imaginary. Without the LO–TO splitting, its longitudinal modes may be too low at ζ = 0, and any interpolated point is less sure.", "Our tests of these vibrations against measurement had no crystal with a partly filled 4f shell in the core.", "The values leave out spin–orbit coupling.", "The remaining notes are on the crystal's structure and ground state.", "Dy is calculated as trivalent, with its 4f electrons held in the core, so their moment and levels are left out. Its PAW file is pslibrary's, regenerated with an added f projector that was set by agreement with VASP.", "The ground state leaves out spin–orbit coupling, which may narrow or close its gap.", "Without spin–orbit coupling, a narrow gap in r²SCAN+rVV10 of a compound of Sb, Te, Hg or Tl can be too wide as well as too narrow."], "caution": "Some of these results are doubtful; see the notes after them.", "values": {"has_imaginary_modes": false, "highest_frequency_cm-1": 171, "optical_frequencies_at_gamma_cm-1": [35, 35, 35, 41, 41, 41, 52, 52, 73, 73, 73, 90, 90, 90, 91, 91, 110, 110, 110, 111, 111, 111, 111, 114, 114, 114, 123, 123, 126, 126, 126, 148, 148, 148, 152, 153, 153, 153, 166], "frequencies_at_zone_boundary_cm-1": {"L": [23, 23, 31, 33, 33, 45, 45, 49, 49, 51, 59, 69, 80, 83, 83, 89, 89, 91, 91, 92, 108, 108, 111, 111, 111, 113, 121, 121, 122, 122, 124, 124, 129, 135, 147, 147, 148, 148, 154, 156, 163, 171], "X": [30, 30, 33, 33, 46, 46, 48, 48, 49, 49, 68, 68, 77, 77, 88, 88, 88, 88, 90, 90, 106, 106, 112, 112, 112, 112, 120, 120, 122, 122, 127, 127, 139, 139, 146, 146, 149, 149, 155, 155, 161, 161]}, "dispersion_cm-1": {"(ζ, 0, 0)": {"ζ = 0": [0, 0, 0, 35, 35, 35, 41, 41, 41, 52, 52, 73, 73, 73, 90, 90, 90, 91, 91, 110, 110, 110, 111, 111, 111, 111, 114, 114, 114, 123, 123, 126, 126, 126, 148, 148, 148, 152, 153, 153, 153, 166], "ζ = 1/2*": [21, 21, 33, 33, 39, 40, 45, 45, 46, 50, 50, 73, 73, 74, 90, 90, 90, 90, 91, 98, 105, 105, 111, 112, 112, 117, 118, 118, 119, 122, 126, 128, 128, 128, 147, 147, 152, 152, 152, 156, 160, 161], "ζ = 1": [30, 30, 33, 33, 46, 46, 48, 48, 49, 49, 68, 68, 77, 77, 88, 88, 88, 88, 90, 90, 106, 106, 112, 112, 112, 112, 120, 120, 122, 122, 127, 127, 139, 139, 146, 146, 149, 149, 155, 155, 161, 161]}, "(ζ, ζ, 0)": {"ζ = 0": [0, 0, 0, 35, 35, 35, 41, 41, 41, 52, 52, 73, 73, 73, 90, 90, 90, 91, 91, 110, 110, 110, 111, 111, 111, 111, 114, 114, 114, 123, 123, 126, 126, 126, 148, 148, 148, 152, 153, 153, 153, 166], "ζ = 1/2*": [21, 32, 32, 36, 39, 45, 46, 47, 49, 49, 57, 62, 79, 83, 86, 89, 90, 91, 92, 94, 99, 109, 111, 115, 115, 117, 118, 119, 120, 123, 123, 123, 132, 135, 147, 148, 148, 149, 156, 158, 160, 165], "ζ = 1": [30, 30, 33, 33, 46, 46, 48, 48, 49, 49, 68, 68, 77, 77, 88, 88, 88, 88, 90, 90, 106, 106, 112, 112, 112, 112, 120, 120, 122, 122, 127, 127, 139, 139, 146, 146, 149, 149, 155, 155, 161, 161]}, "(ζ, ζ, ζ)": {"ζ = 0": [0, 0, 0, 35, 35, 35, 41, 41, 41, 52, 52, 73, 73, 73, 90, 90, 90, 91, 91, 110, 110, 110, 111, 111, 111, 111, 114, 114, 114, 123, 123, 126, 126, 126, 148, 148, 148, 152, 153, 153, 153, 166], "ζ = 1/4*": [15, 15, 33, 35, 35, 40, 44, 44, 48, 49, 49, 66, 77, 77, 90, 90, 91, 91, 91, 95, 108, 108, 112, 112, 114, 114, 117, 117, 122, 122, 122, 126, 126, 128, 147, 147, 150, 151, 151, 156, 161, 165], "ζ = 1/2": [23, 23, 31, 33, 33, 45, 45, 49, 49, 51, 59, 69, 80, 83, 83, 89, 89, 91, 91, 92, 108, 108, 111, 111, 111, 113, 121, 121, 122, 122, 124, 124, 129, 135, 147, 147, 148, 148, 154, 156, 163, 171]}}, "density_of_states": {"bin_width_cm-1": 10, "percent_of_modes": [0, 1, 3, 8, 12, 2, 3, 3, 8, 8, 5, 14, 11, 4, 9, 6, 4, 0]}, "mean_frequency_cm-1": 98, "mean_frequency_by_element_cm-1": {"Dy": 93, "Cd": 93, "Te": 101}, "debye_temperature_of_the_mean_frequency_K": 187, "widest_gap_cm-1": 6, "branch_groups": [{"branches": 34, "range_cm-1": [0, 140], "kinetic_energy_percent": {"Te": 55, "Dy": 31, "Cd": 14}}, {"branches": 8, "range_cm-1": [146, 171], "kinetic_energy_percent": {"Te": 68, "Dy": 17, "Cd": 15}}], "zero_point_energy_meV_per_atom": 18.2, "vibrational_free_energy_meV_per_atom": {"50 K": 16, "100 K": 8, "200 K": -23, "298 K": -66, "600 K": -243, "1000 K": -538}, "vibrational_entropy_J_per_K_mol_atoms": {"50 K": 9.5, "100 K": 21.7, "200 K": 37.3, "298 K": 47.0, "600 K": 64.2, "1000 K": 76.9}, "isochoric_heat_capacity_J_per_K_mol_atoms": {"50 K": 13.7, "100 K": 20.8, "200 K": 23.8, "298 K": 24.4, "600 K": 24.8, "1000 K": 24.9}, "isochoric_specific_heat_at_298_K_J_per_g_K": 0.18, "mean_on_site_force_constant_N_per_m": {"Dy": 102, "Cd": 69, "Te": 89}, "rms_displacement_along_one_axis_at_298_K_Å": {"Dy": 0.124, "Cd": 0.132, "Te": 0.121}, "rms_displacement_along_one_axis_at_0_K_Å": {"Dy": 0.039, "Cd": 0.046, "Te": 0.041}}, "structure": {"origin_choice": 2, "cell": {"a": 12.503}, "sites": [["Dy", "16c", 0, 0, 0], ["Cd", "8b", 0.375, 0.375, 0.375], ["Te", "32e", 0.2447, 0.2447, 0.2447]], "relaxed_in": "r²SCAN+rVV10", "starting_structure": "a calculated one from the Materials Project"}, "ground_state": {"method": "r²SCAN+rVV10", "program": "our DFT code", "energy_above_hull_meV_per_atom": 22, "magnetic_order_without_4f_moments": "none"}, "notes_on_the_results": {"notes": ["With so small a gap the electrons are smeared by 0.15 eV, as a metal's are, which can put some of them across it.", "The zone's boundary is listed only where a wave doubles the cell. The softest mode there has 55% of its kinetic energy on Te and 39% on Dy, and moves the atoms mostly across the wavevector.", "The remaining notes are on the crystal's structure and ground state.", "A further run in VASP shows that spin–orbit coupling may open, close or invert a gap in the ground state."]}, "run_times": {"this_property": ["Our DFT code, r²SCAN+rVV10 single point (14 atoms, 128 k-points): 30 s on 4 vCPUs (AMD EPYC).", "Our DFT code, r²SCAN+rVV10 single point, 14 runs: from 37 s (14 atoms, 128 k-points) to 1.9 min (28 atoms, 64 k-points) on 16 vCPUs (AMD EPYC), summing to 19 min.", "phonopy, phonon spectrum and thermal properties from given force constants (14 atoms): 2 s on 4 vCPUs (AMD EPYC).", "phonopy, phonon density of states from given force constants (14 atoms): 2 s on 4 vCPUs (AMD EPYC).", "phonopy, phonon dispersion from given force constants (14 atoms): 1 s on 4 vCPUs (AMD EPYC).", "Together these used 5.1 vCPU-hours."]}}